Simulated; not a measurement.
{"formula": "Ba3NiNb2O9", "space_group": "P-3m1", "property": "refractive index and optical absorption", "method": {"name": "r²SCAN+U by independent particles, moved to HSE06's gap, without excitons, local fields, phonons or spin–orbit coupling", "program": "dft", "known_error": "We have no test on magnets, and in our tests on 54 other crystals with direct gaps over 1.2 eV, it missed the refractive index measured below the gap by 3% on average."}, "notes": ["In a magnet one shift for all transitions is crude, and those within an ion's own shell, which colour many such crystals, are missing.", "The onsets share the error of HSE06's gap. In our tests on 44 magnetic insulators of 3d metals, HSE06 missed the measured gap, mostly an edge of absorption, by 0.7 eV on average, and was usually too wide.", "The remaining notes are on the crystal's structure and ground state.", "In our tests on oxides of divalent Mn or Ni, the gap in r²SCAN with a U was mostly too narrow, by up to 1.8 eV.", "r²SCAN+U can choose the wrong magnetic order, or give one to a crystal that really has none."], "caution": "Some of these results are doubtful; see the notes after them.", "values": {"refractive_index_at_long_wavelengths": 2.15, "electronic_permittivity": 4.63, "refractive_index_at_589_nm": 2.21, "refractive_index_at_589_nm_by_polarisation": {"across c": 2.22, "along c": 2.2}, "birefringence_at_long_wavelengths": 0.02, "birefringence_at_589_nm": 0.022, "abbe_number": 28, "onset_of_direct_absorption_at_1_per_μm_eV": 4.61, "onset_above_band_gap_eV": 0.29, "onset_of_direct_absorption_at_10_per_μm_eV": 4.84, "direct_absorption_at_589_nm_per_μm": 0, "efficiency_of_an_ideal_solar_cell_0.5_μm_thick_by_direct_absorption_percent": 0.0}, "structure": {"cell": {"a": 5.767, "c": 7.084}, "sites": [["Ba", "1a", 0, 0, 0], ["Ba", "2d", "1/3", "2/3", 0.3356], ["Ni", "1b", 0, 0, 0.5], ["Nb", "2d", "1/3", "2/3", 0.8214], ["O", "3e", 0.5, 0, 0], ["O", "6i", 0.1714, 0.8286, 0.6741]], "relaxed_in": "r²SCAN+U (U = 2.4 eV on Ni)", "starting_structure": "a calculated one from the Open Quantum Materials Database"}, "ground_state": {"method": "r²SCAN+U", "program": "dft", "energy_above_hull_meV_per_atom": 0, "magnetic_order": "antiferromagnetic"}, "notes_on_the_results": {"notes": ["Every transition is moved up by 1.00 eV, which makes the least direct gap 4.54 eV, as in HSE06. The band gap in HSE06 is 4.32 eV, and without phonons nothing is absorbed between the two.", "The transition across r²SCAN+U's least direct gap is weak: its Kane energy 2|p|²/m is 0.09 eV, as a mean over polarisations (0.14 across c and 0.00 along c). The first transition at that point whose mean Kane energy is 1 eV or more lies 0.92 eV higher.", "The polarisations' onsets lie close together: their spread, from where one reaches 1 per μm to where all do, is 0.04 eV.", "Up to 12 eV, the mean ε₂, smoothed, has peaks of 7.0 at 5.9 eV and 5.7 at 9.6 eV.", "The order of its spins splits polarisations that the given structure makes alike, so the spread of the onsets is unsure, and the birefringence may owe something to that order."]}, "run_times": {"this_property": ["HSE06 single point with band energies (30 atoms, 16 k-points, bands at 4 k-points, spin-polarised): 3.9 min on 16 vCPUs (AMD EPYC).", "r²SCAN+U single point with independent-particle optics, 2 runs (30 atoms, 144 k-points, spin-polarised): 44 s (1 k-point for the optics, 112 empty bands) and 59 min (148 empty bands) on 16 vCPUs.", "Together these used 17 vCPU-hours."]}}